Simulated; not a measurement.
{"formula": "Si2Se", "space_group": "Cmcm", "property": "point defect", "of": {"defect": "O on Se's site"}, "method": {"name": "r²SCAN+rVV10 supercell at one k-point, searched from several starting structures in PBEsol, corrected for its size, and set against HSE06's band edges", "program": "VASP 6.6.1, with our DFT code for the band edges and the permittivity, and pydefect 0.10.1 for the correction", "known_error": "This sort of defect wasn't checked systematically, but donors' levels deeper than 0.1 eV were 0.4 eV from measured ones on average, and anion vacancies' 0.6 eV; formation energies were 0.5 eV off for Schottky and Frenkel pairs, nearly all in halides, and a like calculation of neutral oxygen vacancies was 0.8 eV off; those tests had no host whose gap r²SCAN closes."}, "notes": ["An electron that might trap itself beside it wasn't sought. Only the nearest neighbours are listed, so longer bonds may be left out."], "caution": "Some of these results are doubtful; see the notes after them.", "values": {"host_band_gap_eV": 0.5, "stable_charges": [0], "transition_levels": [], "formation_energy_with_fermi_level_at_valence_band_top_eV": {"0": 1.51}, "formation_energy_with_fermi_level_in_mid_gap_eV": 1.51, "growth_for_these_energies": {"favours_the_defect": "most", "chemical_potentials_from_elements_at_0_K_eV": {"O": -4.58, "Se": -0.76}, "in_equilibrium_with": ["the phases into which the crystal would decompose, in its place", "solid SiSe₂ (structure by analogy)", "solid SiO₂ from the Materials Project"]}}, "structure": {"cell": {"a": 3.909, "b": 19.45, "c": 3.606}, "sites": [["Si", "4c", 0, 0.0371, 0.25], ["Si", "4c", 0, 0.6048, 0.25], ["Se", "4c", 0, 0.3201, 0.25]], "relaxed_in": "r²SCAN+rVV10", "starting_structure": "a calculated one from the Alexandria database"}, "ground_state": {"method": "r²SCAN+rVV10", "program": "our DFT code", "energy_above_hull_meV_per_atom": 53, "magnetic_order": "none"}, "notes_on_the_results": {"notes": ["Charges from +2 to −2 were calculated, in a supercell of 54 atoms whose images lie 10.8 Å apart. There, at one mean-value k-point, away from Γ, VASP relaxed 14 defect structures with PBEsol, and then, with r²SCAN+rVV10, the best at each charge that the defect held. A relaxation stops, often at its first step in the second functional, once it is predicted to gain under 4 meV more in the first or 8 meV in the second, and that gain is counted. One that runs out of steps may have up to 50 meV left. The size correction (after Kumagai and Oba) uses a static permittivity of 7.0 to 10.6 by axis, from our DFT code's perturbation theory with r²SCAN. That functional gives this crystal a direct gap of only 0.07 eV, so the permittivity is a rough one, from a coarse k-mesh that avoids the points of high symmetry.", "Aligned by the mean electrostatic potential, HSE06's valence-band top lies 0.28 eV below r²SCAN+rVV10's, and its conduction-band bottom 0.18 eV above r²SCAN+rVV10's, whose gap is 0.04 eV with the supercell's settings. Since its bands meet or nearly do, r²SCAN+rVV10's edges needn't be the same states as HSE06's, so whatever rests on them is rough. Unless it is said below, a deep level stays put while those edges move, so its depth changes by that edge's shift.", "The defect is neutral at every Fermi level, with no level in the gap.", "At a charge of 0, it has 2 Si at 1.69 Å, where Se had 2 Si at 2.32 Å, and lies 0.9 Å off the site.", "These energies put the crystal 53 meV per atom above its competing phases of other formulas, so it is taken as level with them, which narrows the chemical potentials' range or fixes them.", "O₂ is taken as no richer than at 1000 K and 1 bar, and all else is at 0 K. No growth is in equilibrium with so unstable a crystal. Its own atoms' chemical potentials are on average 0.05 eV higher than those that are used, and one element's may be many times that, which would shift the formation energies, but not the levels.", "The remaining notes are on the crystal's structure and ground state.", "The ground state's bands, in r²SCAN+rVV10, touch or overlap only slightly, and that functional can close a real gap."]}, "run_times": {"this_property": ["Our DFT code, r²SCAN single point, 2 runs (6 atoms): 5 s (80 k-points) and 9 s (640 k-points) on 4 vCPUs (AMD EPYC).", "Our DFT code, r²SCAN single point with band energies (6 atoms, 320 k-points, bands at 288 k-points): 5 s on 16 vCPUs (AMD EPYC).", "Our DFT code, r²SCAN single point with band energies (6 atoms, 320 k-points, bands at 4 k-points): 6 s on 4 vCPUs (AMD EPYC).", "Our DFT code, HSE06 single point with band energies, 2 runs (6 atoms, 100 k-points): 16 s (bands at 1 k-point) and 37 s (bands at 4 k-points) on 16 vCPUs (AMD EPYC).", "Our DFT code, r²SCAN single point with band energies (6 atoms, 160 k-points, bands at 4 k-points): 11 s on 4 vCPUs (Intel Xeon Platinum 8124M).", "Our DFT code, r²SCAN DFPT permittivity and Born charges with their ground state (6 atoms, 60 k-points): 2.5 min on 4 vCPUs (Intel Xeon 6975P-C).", "Our DFT code, r²SCAN DFPT Γ-point phonons with their ground state (6 atoms, 60 k-points): 5.3 min on 4 vCPUs (Intel Xeon Platinum 8488C).", "pydefect, finite-size charge corrections, 11 runs: 1 to 4 s each on 4 vCPUs, summing to 29 s.", "Its runs, timed or not, include those on the perfect crystal, and any on an element, but not those behind its hull of competing phases."]}}